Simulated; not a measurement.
{"what": "The least recoil energy that knocks Cu off a surface, as in sputtering and in the ion step of plasma atomic layer etching", "surface": "bare Cu(111)", "kick": "It's given to the Cu atom, along the outward normal.", "series": "Other records change the material, its ending, the modifier, its coverage, the kicked atoms or the angle.", "method": "Born–Oppenheimer molecular dynamics in plane-wave PAW DFT, with r²SCAN in VASP, a cutoff of 400 eV and no dipole correction. It has a shifted 2×2 mesh, Gaussian smearing of 0.2 eV, whose free energy it follows, and the PAW file Cu.", "search": "The kicked atoms are given one common velocity, and the rest start still, at 0 K. Velocity Verlet moves them on VASP's forces, with no thermostat and a time step that keeps each move under about 0.1 Å. As bonds stretch, the electrons are solved again from spin-polarised starts, and a lower state is taken. A trial near the threshold then goes back to about where that state became the lower. The energy that it still gains is added to the outward motion of the kicked atoms and their ligands. A trial ends once the leading atom has turned back, or has come clear, with whatever it carries, by 2.5 Å more than the covalent radii's sum and at least 4 Å, or by 0.8 Å less once it's over the whole slab and pulled by under 0.2 eV/Å. One that does neither in 1.6 ps or 700 steps, or that nears the slab's next image, counts as not leaving. One that is clear counts as leaving if it has energy to spare. That is its kinetic energy along the normal, less the binding that remains and the numerical drift of the total energy, of which a hot molecule, or one with atoms that weren't kicked, is charged only its rise's share. The binding comes from the slab and the fragment calculated apart, each neutral and as it stands. Kicks are tried until one that takes it off and one that doesn't lie within 6%. That assumes that a stronger kick never does less, which can fail where the atom runs into others or can take them with it. Where that seemed likely, a weaker kick was tried too.", "limits": "This is one site and one direction, and counts only the first flight. What leaves is taken to be neutral, and the electrons stay in their lowest state that was found. Their total spin is free to change, which a real flight may be too quick for, and would then cost more. There are no vibrations, which would spread the threshold, and no spin–orbit coupling, which would lower it for a heavy open-shell atom. It isn't the ion energy at which sputtering begins, since an ion passes on only part of its energy, and that has to be turned outwards.", "check_against_measurements": "Three thresholds in r²SCAN were checked against electron-beam damage. A threshold's largest part is the energy to free an atom, which was checked by 24 elements' cohesive energies, without zero-point or spin–orbit terms. In r²SCAN those are a mean of 0.36 eV (6%) off, and the differences between elements 0.51 eV (25%), of which 94% have the right sign. The three thresholds meet the marks that were set beforehand, but those differences miss theirs, of 20%, so a comparison between elemental solids is rough. Cu's own cohesive energy is 3.86 eV, 10.7% over the measured one (Kittel, 2005).", "slab": "Cu₆₀, over 66 Å². The slab was cut from the bulk crystal, with 5 atomic layers. The lowest 2 are held at the bulk's places. Its lattice is r²SCAN+rVV10's, from our DFT code. Its free atoms were relaxed in r²SCAN in VASP, to a largest force of 0.03 eV/Å. The relaxation was local, and in this one cell, so it can miss a reconstruction of the real face.", "threshold_in_r²SCAN": {"eV": 5.03, "between_eV": [4.917, 5.187], "found": "where the spare energy vanishes, by interpolation", "the_Cu_leaves_just_above_it_as": "Cu", "ratio_to_the_frozen_removal_energy": 1.07}, "the_kicked_atoms": {"about": "In r²SCAN, before the kick. Bonds are judged by distance, up to 1.25 times the covalent radii's sum, but none is counted between a compound's cations, and only one for an H on a non-metal. Bader's charges scatter by about 0.1 e between like atoms.", "kicked_mass_Da": 63.5, "depth_of_the_Cu_under_the_highest_atom_Å": 0.0, "bonds_to_the_rest_Å": {"Cu–Cu": [2.51, 2.51, 2.51, 2.52, 2.52, 2.52, 2.52, 2.52, 2.52]}, "Bader_charges_e": {"the_kicked_Cu": -0.02, "mean_of_the_atoms_that_hold_it": {"Cu": -0.01}}}, "frozen_removal_energy": {"about": "The energy to take the kicked atoms far away with every atom frozen, theirs and the slab's, as single points on the r²SCAN structure. The slab and the free atoms are each neutral, and each the lowest that a few starting spins led to. The other methods start from r²SCAN's electronic states, and only rVV10 has long-range dispersion. Nothing relaxes, so it's more than a desorption energy.", "eV": {"r²SCAN": 4.69, "r²SCAN+rVV10": 4.95, "PBEsol": 4.92, "RPBE": 3.53}, "the_methods": "agree that it costs energy", "spread_eV": 1.42, "spread_%_of_r²SCAN's": 30.3, "moments_in_r²SCAN_μB": {"free Cu": 1, "the slab that is left": 0.0}}, "trials_in_r²SCAN": [{"kick_eV": 4.917, "outcome": "Cu comes clear, but would fall back", "after_fs": 200, "steps_calculated": 53, "highest_rise_Å": 4.14, "binding_that_remains_eV": 0.16, "spare_eV": -0.11, "gained_by_changes_of_spin_state_eV": 0.03, "drift_of_the_total_energy_%_of_the_kick": 3.8}, {"kick_eV": 5.187, "outcome": "Cu leaves", "after_fs": 174, "steps_calculated": 48, "highest_rise_Å": 4.14, "binding_that_remains_eV": 0.17, "spare_eV": 0.17, "gained_by_changes_of_spin_state_eV": 0.02, "drift_of_the_total_energy_%_of_the_kick": 3.3}, {"kick_eV": 6.863, "outcome": "Cu leaves", "after_fs": 124, "steps_calculated": 48, "highest_rise_Å": 4.25, "kinetic_energy_along_the_normal_eV": 2.2, "binding_that_remains_eV": 0.14, "spare_eV": 1.96, "gained_by_changes_of_spin_state_eV": 0.11, "drift_of_the_total_energy_%_of_the_kick": 1.5}], "the_slowest_flight_that_left": {"about": "In r²SCAN, after the kick of 5.187 eV. The rise, the kinetic energy and the pull are along the normal, for the centre of mass of the kicked atoms with any ligands that hung on them, less any that have broken away. Their moment is that within the PAW spheres, which hold only part of it.", "columns": ["fs", "rise_Å", "kinetic_energy_eV", "the_cell's_potential_energy_eV", "pull_back_eV_per_Å", "moment_μB"], "rows": [[14.41, 0.56, 4.85, 0.39, 0.75, 0.0], [26.34, 1.01, 4.36, 0.91, 1.38, 0.0], [41.77, 1.55, 3.57, 1.7, 1.6, 0.0], [59.2, 2.08, 2.63, 2.59, 1.71, 0.0], [76.1, 2.52, 1.93, 3.3, 1.56, 0.0], [100.71, 3.05, 1.21, 3.99, 1.08, 0.0], [132.1, 3.58, 0.73, 4.44, 0.66, 0.21], [167.97, 4.07, 0.52, 4.63, 0.29, 0.27]], "hardest_pull_eV_per_Å": 1.86, "at_a_rise_of_Å": 1.81, "as_Cu_comes_clear": {"angle_from_the_normal_deg": 1, "kinetic_energy_of_its_sideways_motion_eV": 0.0, "kinetic_energy_of_the_slab_eV": 0.21, "largest_move_of_an_atom_of_the_slab_Å": 0.15}}, "least_energy_of_a_particle_that_could_give_the_kick": {"about": "By the kinematics of one elastic head-on collision, from the r²SCAN threshold. They hold only for one direct hit from behind the atom, as by an electron that has crossed a thin foil, and aren't thresholds for a plasma's ions.", "an_ion_eV": {"He": 22.5, "Ne": 6.87, "Ar": 5.3, "Kr": 5.12, "Xe": 5.72}, "an_electron_keV": 129.0}, "tests_of_the_method": {"The frozen removal energy in r²SCAN on a shifted 4×4 mesh": {"eV": 4.78, "difference_eV": 0.09, "difference_%": 2.0}}, "structure": {"about": "In Å, with atoms counted from 0.", "cell": [[8.721, 0.0, 0.0], [-4.36, 7.553, 0.0], [0.0, 0.0, 22.2]], "symbols": ["Cu", "Cu", "Cu", "Cu", "Cu", "Cu", "Cu", "Cu", "Cu", "Cu", "Cu", "Cu", "Cu", "Cu", "Cu", "Cu", "Cu", "Cu", "Cu", "Cu", "Cu", "Cu", "Cu", "Cu", "Cu", "Cu", "Cu", "Cu", "Cu", "Cu", "Cu", "Cu", "Cu", "Cu", "Cu", "Cu", "Cu", "Cu", "Cu", "Cu", "Cu", "Cu", "Cu", "Cu", "Cu", "Cu", "Cu", "Cu", "Cu", "Cu", "Cu", "Cu", "Cu", "Cu", "Cu", "Cu", "Cu", "Cu", "Cu", "Cu"], "positions": [[-1.454, 2.518, 2.0], [-1.454, 5.035, 2.0], [-3.634, 6.294, 2.0], [0.727, 1.259, 2.0], [0.727, 3.776, 2.0], [2.907, 0.0, 2.0], [2.907, 2.518, 2.0], [2.907, 5.035, 2.0], [0.727, 6.294, 2.0], [5.087, 1.259, 2.0], [5.087, 3.776, 2.0], [7.267, 0.0, 2.0], [-0.727, 1.259, 4.056], [-0.727, 3.776, 4.056], [-2.907, 5.035, 4.056], [1.454, 0.0, 4.056], [1.454, 2.518, 4.056], [-0.727, 6.294, 4.056], [3.634, 1.259, 4.056], [3.634, 3.776, 4.056], [1.454, 5.035, 4.056], [5.814, 0.0, 4.056], [5.814, 2.518, 4.056], [3.634, 6.294, 4.056], [-0.003, -0.004, 6.11], [-0.002, 2.513, 6.11], [-2.183, 3.772, 6.11], [-2.183, 6.29, 6.11], [2.178, 1.255, 6.11], [-0.002, 5.031, 6.11], [4.358, -0.004, 6.11], [4.358, 2.514, 6.11], [2.178, 3.772, 6.11], [2.178, 6.29, 6.11], [6.538, 1.255, 6.11], [4.358, 5.031, 6.11], [-3.637, 6.289, 8.155], [0.724, 1.254, 8.155], [-1.456, 2.513, 8.155], [-1.456, 5.031, 8.155], [2.904, -0.004, 8.155], [0.724, 3.772, 8.155], [0.724, 6.289, 8.155], [5.084, 1.254, 8.155], [2.904, 2.513, 8.155], [2.904, 5.031, 8.155], [7.265, -0.004, 8.155], [5.084, 3.772, 8.155], [-2.909, 5.031, 10.203], [1.451, -0.004, 10.203], [-0.729, 1.255, 10.203], [-0.729, 3.772, 10.203], [-0.729, 6.29, 10.203], [1.451, 2.513, 10.203], [1.451, 5.031, 10.203], [5.812, -0.004, 10.203], [3.631, 1.255, 10.203], [3.631, 3.772, 10.203], [3.631, 6.29, 10.203], [5.812, 2.513, 10.203]], "held_atoms": [0, 1, 2, 3, 4, 5, 6, 7, 8, 9, 10, 11, 12, 13, 14, 15, 16, 17, 18, 19, 20, 21, 22, 23], "kicked_atoms": [48], "direction_of_the_kick": [0, 0, 1], "moves_of_over_0.2_Å_by_the_end_of_the_trial_at_5.187_eV": {"Cu 48": [0.01, 0.01, 4.14]}}, "run_times": ["r²SCAN relaxation in VASP (60 atoms): 1,151 s on 32 vCPUs (AMD EPYC).", "single point in VASP (r²SCAN), 7 runs (59 to 60 atoms): 269 to 2,560 s each on 32 vCPUs (AMD EPYC, Intel Xeon).", "single points of a free atom or molecule in VASP, in several spin states (r²SCAN) (1 atoms): 79 s on 16 vCPUs (AMD EPYC).", "a leg of a r²SCAN trajectory in VASP, 6 runs (60 atoms): 1,016 to 5,158 s each on 32 vCPUs (AMD EPYC, Intel Xeon).", "single points in VASP (r²SCAN, r²SCAN+rVV10, PBEsol, RPBE), 2 runs (59 to 60 atoms): 357 to 558 s each on 32 vCPUs (AMD EPYC, Intel Xeon).", "single points of a free atom or molecule in VASP, in several spin states (r²SCAN, r²SCAN+rVV10, PBEsol, RPBE) (1 atoms): 105 s on 16 vCPUs (AMD EPYC).", "r²SCAN single point in VASP, with Bader's charges by critic2 (60 atoms): 341 s on 32 vCPUs (AMD EPYC)."]}